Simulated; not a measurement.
{"formula": "La2NiTiO6", "space_group": "P2_1/c", "property": "vacancy", "of": {"defect": "La vacancy", "charge": 0}, "method": {"name": "r²SCAN+U (U = 2.4 eV on Ni and 1.4 eV on Ti) supercell, relaxed in a fixed cell", "program": "dft", "known_error": ""}, "notes": ["It is in an antiferromagnetic supercell of 80 atoms that repeats every 11.1 Å.", "In the compound the chemical potential of La is at most its element's, and wherever it is lower, the vacancy costs less by as much.", "Only the neutral defect was calculated, though in a crystal with a gap a charged one may cost less.", "The remaining notes are on the crystal's structure and ground state.", "In our tests on oxides of divalent Mn or Ni, the gap in r²SCAN with a U was mostly too narrow, by up to 1.8 eV.", "r²SCAN+U can choose the wrong magnetic order, or give one to a crystal that really has none."], "values": {"formation_energy_with_its_atom_put_in_its_element_eV": 11.75, "element_as": "double hcp La (space group P6_3/mmc)", "change_of_net_moment_muB": 3.0}, "structure": {"cell": {"a": 5.552, "b": 5.588, "c": 9.622, "beta": 125.27}, "sites": [["La", "4e", 0.2422, 0.0353, 0.7492], ["Ni", "2a", 0, 0, 0], ["Ti", "2d", 0.5, 0, 0.5], ["O", "4e", 0.1808, 0.2066, 0.4596], ["O", "4e", 0.2521, 0.72, 0.4578], ["O", "4e", 0.3348, 0.0176, 0.2571]], "relaxed_in": "r²SCAN+U (U = 2.4 eV on Ni and 1.4 eV on Ti)", "starting_structure": "a calculated one from the Open Quantum Materials Database"}, "ground_state": {"method": "r²SCAN+U", "program": "dft", "energy_above_hull_meV_per_atom": 0, "magnetic_order": "antiferromagnetic"}, "notes_on_the_results": {"notes": ["Relaxing moves the nearest atoms: 8 O by 0.13 to 0.33 Å outwards. The distances that shorten by 0.4 Å or more, to under 3.6 Å, are 2 La–O from 3.34 to 2.92 Å.", "The crystal's gap in r²SCAN+U is 3.50 eV, and the vacancy leaves 1.0 empty states in it, about 0.9 eV above the valence band, and 4.0 empty states in it, about 1.5 eV above the valence band, and 1.0 empty states in it, about 2.7 eV above the valence band, and 1.0 empty states in it, about 3.2 eV above the valence band.", "If La's charge in the crystal is +3, as was assumed, its vacancy leaves three holes. A U can hold them on single atoms, so relaxations were started with them on chosen atoms, and with none chosen. In the lowest, they go partly to 2 Ni at 6.4 Å from the empty site. The moment within those atoms' spheres is 0.1 to 1.1 μB, against 1.7 in the crystal. Of the five starts, one ended in that state. The start on 1 Ni at 3.3 Å and 2 Ni at 3.4 Å ended with them partly on 1 Ni at 3.3 Å and 2 Ni at 3.4 Å, 0.60 eV higher, and with a net moment of 1.0 μB in the cell against the lowest's 3.0. The start on 1 Ni at 3.3 Å, 1 Ni at 3.4 Å and 1 Ni at 6.4 Å ended with them partly on 1 Ni at 3.3 Å, 1 Ni at 3.4 Å and 1 Ni at 6.4 Å, 0.44 eV higher, and with a net moment of 1.0 μB in the cell against the lowest's 3.0. The start on 3 Ni at 6.4 Å ended with them partly on 3 Ni at 6.4 Å, 0.09 eV higher. The start with none chosen ended with them partly on 3 Ni at 6.4 Å, 0.09 eV higher. No start put a lone hole on a single anion. Other placements may be lower.", "A learned potential (PET-OMat) gave DFT its first guess. It also pushed the atoms around this vacancy to look for other minima, and the lowest that it reached in that way led DFT to a higher form. Four further starting structures for DFT had a new bond between two of the vacancy's anions, or one anion moved into the empty site. Those gave no clearly lower form. Also relaxed: the same site from a starting structure with an anion in the empty site, 0.09 eV higher (its largest move is O's 0.38 Å and its shortest new contact is La–O at 2.70 Å); the same site from a starting structure with an anion in the empty site, 0.16 eV higher (its largest move is O's 0.36 Å and its shortest new contact is La–O at 2.91 Å); the same site from a pushed guess, 1.11 eV higher (its largest move is O's 1.33 Å and its shortest new contact is O–O at 1.48 Å); the same site from a starting structure with bonded anions, 1.25 eV higher; the same site from a starting structure with bonded anions, 1.64 eV higher."]}, "run_times": {"this_property": ["The learned potential PET-OMat, relaxations of a supercell with a vacancy (79 atoms, 1 defect position): 50 s on 16 vCPUs (AMD EPYC).", "r²SCAN+U relaxation in a fixed cell, 25 runs (6 k-points, spin-polarised): from 80 s (80 atoms, 6 steps) to 6.5 min (79 atoms, 23 steps) on 16 vCPUs (AMD EPYC), summing to 94 min.", "r²SCAN+U single point, 2 runs (40 atoms, spin-polarised): 69 s (12 k-points) and 1.7 min (32 k-points) on 4 vCPUs (Intel Xeon Platinum 8488C).", "r²SCAN+U single point, 2 runs (79 atoms, 16 k-points, spin-polarised): 2.1 to 2.3 min each on 16 vCPUs (AMD EPYC).", "Together these used 27 vCPU-hours.", "Its runs, timed or not, include those on the perfect crystal, but not any shared ones behind its element's energy."]}}